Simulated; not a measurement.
{"formula": "LaY14In", "space_group": "Amm2", "property": "Bader charges", "method": {"name": "r²SCAN, with Bader's analysis of the density", "program": "our DFT code", "known_error": "In our tests on over 100 crystals, our DFT code's and VASP's mean charges of an element differed by 0.01 e in the median, and by about 0.3 e at most, in perchlorates, where our DFT code's match a calculation with all the electrons."}, "notes": ["Sites are numbered by element in the order of the structure's list, and are given only where an element's atoms differ by 0.05 e or more.", "A Bader charge is not an oxidation state: in a salt it's usually smaller, and in an alloy it also counts how the atoms share the space.", "Our own script averages the atoms' charges, and gives any maximum of the density on a bond between two like atoms of a non-metal or metalloid to those atoms.", "Electrons between the atoms, as in an electride, count as an atom's unless the density has a maximum there.", "The remaining notes are on the crystal's structure and ground state.", "r²SCAN can give a metal moments that are too large, or that the real one lacks, and can choose the wrong order."], "caution": "The crystal's structure or ground state is in some doubt; see the notes after the results.", "values": {"mean_charges_e": {"La": -0.08, "Y": 0.16, "In": -2.19}, "charges_of_unlike_sites_e": {"Y1": 0.61, "Y2": -1.46, "Y3": 0.18, "Y4": 0.48, "Y5": 0.02, "Y6": -0.13, "Y7": 0.5}, "mean_basin_volumes_Å3": {"La": 36.6, "Y": 31.6, "In": 45.6}}, "structure": {"cell": {"a": 11.061, "b": 8.518, "c": 11.144}, "sites": [["La", "2a", 0, 0, 0], ["Y", "2b", 0.5, 0, -0.0326], ["Y", "2b", 0.5, 0, 0.4139], ["Y", "4c", 0.2751, 0, 0.1952], ["Y", "4c", 0.222, 0, 0.7583], ["Y", "4d", 0, 0.2921, 0.7608], ["Y", "4e", 0.5, 0.2027, 0.6948], ["Y", "8f", 0.2446, 0.2058, 0.4775], ["In", "2a", 0, 0, 0.5411]], "relaxed_in": "r²SCAN", "starting_structure": "a calculated one from the Alexandria database"}, "ground_state": {"method": "r²SCAN", "program": "our DFT code", "energy_above_hull_meV_per_atom": 66, "magnetic_order": "ferrimagnetic", "kind_of_order_is_decided_in_this_method": false}, "notes_on_the_results": {"notes": ["The remaining notes are on the crystal's structure and ground state.", "The crystal's relaxation moved far from the starting structure.", "Started from a learned potential's guess instead, DFT relaxes the crystal into another form, with space group Amm2 and 32.67 Å³ per atom, which is 32 meV per atom lower, and which the energy above the hull doesn't count.", "The magnetic order is undecided, since the runs disagree on how the lowest states rank."]}, "run_times": {"this_property": ["Our DFT code, r²SCAN single point with Bader charges, 2 runs (16 atoms, 192 k-points, spin-polarised): 5.9 to 12 min each on 16 vCPUs (AMD EPYC)."]}}